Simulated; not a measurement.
{"formula": "Rh3Zn2Ge", "space_group": "P-3m1", "property": "electric field gradients and quadrupole couplings", "method": {"name": "r²SCAN", "program": "dft", "known_error": "In our tests on 74 crystals, 83 quadrupole couplings of various elements lay typically 10% from the measured ones, and within 25% four times in five, though small ones can be far off."}, "notes": ["The gradients are for atoms at rest. Vzz is the tensor's principal value of largest size. A coupling is the size of eQVzz/h, for the isotope's tabulated quadrupole moment Q (Stone, IAEA, INDC(NDS)-0833, 2021). A site's number counts its element's sites in the structure's order."], "caution": "Some of these results are doubtful; see the notes after them.", "structure": {"cell": {"a": 4.224, "c": 5.182}, "sites": [["Rh", "1a", 0, 0, 0], ["Rh", "2d", "1/3", "2/3", 0.3481], ["Zn", "2d", "1/3", "2/3", 0.8522], ["Ge", "1b", 0, 0, 0.5]], "relaxed_in": "r²SCAN", "starting_structure": "a guess, made by putting other elements into another crystal's structure, and relaxing or resizing it with learned potentials"}, "values": {"sites": {"Rh1": {"Vzz_1e21_V_per_m2": 4.46, "asymmetry": 0.0}, "Rh2": {"Vzz_1e21_V_per_m2": -1.94, "asymmetry": 0.0}, "Zn": {"Vzz_1e21_V_per_m2": 0.02}, "Ge": {"Vzz_1e21_V_per_m2": 0.79, "asymmetry": 0.0, "isotope": "73Ge", "quadrupole_coupling_size_MHz": 3.76, "highest_NQR_line_MHz": 0.627}}}, "ground_state": {"method": "r²SCAN", "program": "dft", "energy_above_hull_meV_per_atom": 0, "magnetic_order": "none"}, "notes_on_the_results": {"notes": ["At Zn, a coarser mesh of k-points changes the gradient by 56%.", "At Rh1, Rh2 and Ge, a coarser mesh of k-points may change the gradient by up to a quarter, or by 0.04 × 10²¹ V/m² where it is small.", "At Zn the asymmetry comes out as 0.00, with Vzz along c (towards a neighbouring Rh), and 67Zn's coupling and highest NQR line as 0.062 and 0.019 MHz. Only Vzz is given as a value, and it shows only that the gradient is near zero, since in a metal so small a one may be mostly the k-mesh's noise."]}, "run_times": {"this_property": ["r²SCAN single point with electric field gradients (6 atoms, 5,808 k-points): 14 s on 16 vCPUs (AMD EPYC).", "r²SCAN single point with electric field gradients (6 atoms, 2,304 k-points): 21 s on 4 vCPUs (AMD EPYC).", "Together these used 5.1 vCPU-minutes."]}}